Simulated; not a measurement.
{"formula": "Ba3NF3", "space_group": "P2_1/m", "property": "orbital make-up of the electronic states", "method": {"name": "r²SCAN, with Löwdin's projections of the states", "program": "our DFT code", "known_error": "In our tests on 61 crystals, our DFT code and VASP agreed within 0.05 eV on a centre and 1 point on a share nine times in ten, but another choice of orbitals often changes a share by 10 to 60% of itself, and typically moves a centre by 0.1 eV, or by 0.3 for an early metal's d and 0.7 for a metal's p."}, "notes": ["Our DFT code projects the states on free atoms' orbitals, made orthogonal by Löwdin's method, and our own script averages over energy, so counts and shares are approximate.", "A shell's centre is the mean energy of the middle 80% of its filled states, over all its element's atoms, and its marks are the means around their 10% and 90% points. Its count includes its share of the bonds, so a formally empty shell has one too.", "What a shell has below the lowest energy that is counted, as in the 2s bands of N, O and F, is left out, so its count can be short.", "Energies are from the valence-band top, and states are counted down to −12 eV, or −17 for Ba 5p. A shell may have gaps between its marks, so its centre is a mean and needn't be a level. Weight in a distant band can pull a mark far out, and the centre too.", "The shares of the highest filled and the lowest empty state are means over any states that are degenerate with them. Those within 0.3 eV can differ, since a flatter band nearby can outweigh that state.", "The rest of the states lies in shells that aren't named, such as most elements' outer s, or in no orbital, as between the atoms. Most metals' empty p shells aren't projected on, so their neighbours' counts and shares take in part of that weight.", "The empty d shell of Ba is projected on for the shares, and not for the counts.", "The d shell of Ba is wide enough to take in part of the neighbours' states, so its weight in the filled states can be too high.", "These states are calculated without spin–orbit coupling, which would split Ba 5p.", "The remaining notes are on the crystal's structure and ground state.", "The gap in r²SCAN is typically 20 to 30% too narrow, by our tests."], "values": {"filled_shells": {"Ba 5p": {"electrons_per_atom": 5.9, "centre_eV": -12.8, "lower_mark_eV": -13.6, "upper_mark_eV": -11.5}, "N 2p": {"electrons_per_atom": 4.8, "centre_eV": -0.45, "lower_mark_eV": -0.7, "upper_mark_eV": -0.1}, "F 2p": {"electrons_per_atom": 5.7, "centre_eV": -5.65, "lower_mark_eV": -6.1, "upper_mark_eV": -5.2}}, "shares_within_0.3_eV_of_the_valence_band_top_percent": {"N 2p": 72, "Ba 5d": 20, "F 2p": 1, "the rest": 8}, "shares_within_0.3_eV_of_the_conduction_band_bottom_percent": {"Ba 5d": 70, "N 2p": 1, "F 2p": 1, "the rest": 28}, "shares_of_the_highest_filled_state_percent": {"N 2p": 74, "Ba 5d": 18, "F 2p": 1, "the rest": 6}, "shares_of_the_lowest_empty_state_percent": {"Ba 5d": 92, "the rest": 7}}, "structure": {"cell": {"a": 7.602, "b": 4.052, "c": 10.602, "beta": 102.14}, "sites": [["Ba", "2e", 0.0831, 0.25, 0.3677], ["Ba", "2e", 0.2247, 0.25, 0.9244], ["Ba", "2e", 0.5933, 0.25, 0.3453], ["N", "2e", 0.1675, 0.25, 0.657], ["F", "2e", 0.0103, 0.25, 0.108], ["F", "2e", 0.5544, 0.25, 0.0977], ["F", "2e", 0.6478, 0.25, 0.6053]], "relaxed_in": "r²SCAN", "starting_structure": "a calculated one from the Alexandria database"}, "ground_state": {"method": "r²SCAN", "program": "our DFT code", "energy_above_hull_meV_per_atom": 41, "magnetic_order": "none"}, "notes_on_the_results": {"notes": ["The highest energy at which Ba 5p holds most of the states is −12.15 eV, and the next band begins 1.55 eV above that."]}, "run_times": {"this_property": ["Our DFT code, r²SCAN single point with density of states, 2 runs (14 atoms, 72 k-points, 672-point k-mesh for the density of states): 35 to 40 s each on 16 vCPUs (AMD EPYC).", "Of these, the runs added for the analysis of the shells (methods run: r²SCAN) used 11 vCPU-minutes.", "Of these, the runs added for the analysis of the band edges (methods run: r²SCAN) used 9.3 vCPU-minutes.", "A calculation may also rest on runs that weren't added for it."]}}